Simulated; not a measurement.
{"formula": "Ta2WRu", "space_group": "Fm-3m", "property": "relaxed structure and formation energy", "method": {"name": "r²SCAN", "program": "dft", "known_error": "On alloys and other crystals with few anions or none in our tests, it missed measured formation enthalpies by 0.05 eV per atom and volumes by 1.5% on average. Its competing phases and elements may have used any of our builds. Put on one zero, their energies agreed within 0.13 meV per atom in nine of ten, but about one magnetic run in fifty ended in another state."}, "notes": ["A learned potential took the relaxation's first steps, and DFT finished it. No distortion of lower symmetry was looked for, except any that an order of spins or orbitals brings, so the crystal may be unstable against one.", "The values with spin–orbit coupling rest on a further run, with no atom moved. All the others leave it out.", "The hull is built from a list of measured and predicted phases of these elements, in the same method. Most of those were relaxed by a learned potential and then loosely by DFT, which in a few left the potential's cell as it was.", "In our tests the cohesive energies of 22 transition metals missed by 0.4 eV per atom on average, and a compound carries its elements' errors in proportion.", "The states at the Fermi level are averaged over about 0.1 eV.", "The formation energy is relative to bcc Ta, bcc W and hcp Ru.", "The relaxed crystal is itself among the listed phases, one from the Materials Project."], "caution": "Some of these results are doubtful; see the notes after them.", "structure": {"cell": {"a": 6.378}, "sites": [["Ta", "8c", 0.25, 0.25, 0.25], ["W", "4a", 0, 0, 0], ["Ru", "4b", 0.5, 0.5, 0.5]], "relaxed_in": "r²SCAN", "before_relaxation": {"source": "a calculated one from the Materials Project", "space_group": "Fm-3m", "cell": {"a": 6.389}, "sites": [["Ta", "8c", 0.25, 0.25, 0.25], ["W", "4a", 0, 0, 0], ["Ru", "4b", 0.5, 0.5, 0.5]]}}, "values": {"formation_energy_eV_per_atom": -0.322, "energy_above_hull_meV_per_atom": 0, "cohesive_energy_eV_per_atom": 7.87, "band_gap_eV": 0.0, "states_at_fermi_level_per_eV_per_atom": 0.25, "unenhanced_sommerfeld_coefficient_mJ_per_K2_per_mol_of_atoms": 0.58, "density_g_per_cm3": 16.56, "volume_Å3_per_atom": 16.22, "magnetic_order": "none", "formation_energy_with_spin_orbit_eV_per_atom": -0.32, "band_gap_with_spin_orbit_eV": 0.0, "states_at_fermi_level_with_spin_orbit_per_eV_per_atom": 0.22, "dimensions_of_bonding": 3, "is_polar": false, "nearest_neighbours_Å": {"Ta–Ru": 2.76, "Ta–W": 2.76}, "neighbours": {"Ta": "4 W at 2.76 Å, 4 Ru at 2.76 Å and 6 Ta at 3.19 Å", "W": "8 Ta at 2.76 Å and 6 Ru at 3.19 Å", "Ru": "8 Ta at 2.76 Å and 6 W at 3.19 Å"}, "lowest_mixture_of_other_formulas": [{"formula": "Ta3WRu2", "space_group": "Imma", "share_of_atoms": 0.536, "formation_energy_eV_per_atom": -0.352, "structure_is_by_analogy": true}, {"formula": "Ta3WRu", "space_group": "Cmcm", "share_of_atoms": 0.357, "formation_energy_eV_per_atom": -0.305, "structure_is_from": "Alexandria"}, {"formula": "TaW5", "space_group": "Cmmm", "share_of_atoms": 0.107, "formation_energy_eV_per_atom": -0.076, "structure_is_from": "Alexandria"}], "energy_above_that_mixture_meV_per_atom": -17}, "notes_on_the_results": {"notes": ["Another structure of this formula, one from OQMD in space group P4/mmm, lies 5 meV per atom below the crystal, which counts as a tie, and has nearly the same volume.", "No lower state came from starting with parallel spins.", "Its electrons could fill whole bands, but these overlap the next by at least 0.79 eV."]}, "run_times": {"relaxation_and_ground_state": ["The learned potential PET-MAD, first guess at the structure, which DFT may not use (4 atoms): 11 s on 4 vCPUs (Intel Xeon).", "r²SCAN single point, 4 runs (4 atoms): from 3 s (5×5×5 k-mesh, spin-polarised) to 6 s (8×8×8 k-mesh, light settings) on 4 vCPUs (Intel Xeon), summing to 18 s.", "r²SCAN relaxation, 2 runs (4 atoms): 11 s (8×8×8 k-mesh, 4 steps) and 13 s (15×15×15 k-mesh, 5 steps) on 4 vCPUs (Intel Xeon).", "r²SCAN single point with band energies (4 atoms, 9×9×9 k-mesh, bands at 132 k-points): 7 s on 4 vCPUs (Intel Xeon 6975P-C).", "r²SCAN single point with density of states (4 atoms, 13×13×13 k-mesh): 5 s on 4 vCPUs (AMD EPYC 9R45).", "r²SCAN+SOC single point with density of states (4 atoms, 13×13×13 k-mesh): 11 s on 4 vCPUs (AMD EPYC 9R45).", "Together these used 5.1 vCPU-minutes."]}}